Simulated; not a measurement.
{"formula": "Co2Rh5Pt5", "space_group": "C2/m", "property": "electric field gradients and quadrupole couplings", "method": {"name": "r²SCAN", "program": "dft", "known_error": "These runs use the DFT code's usual PAW data, as the ground state did."}, "notes": ["The gradients are for atoms at rest. Vzz is the tensor's principal value of largest size. A coupling is the size of eQVzz/h, for the isotope's tabulated quadrupole moment Q (Stone, IAEA, INDC(NDS)-0833, 2021). A site's number counts its element's sites in the structure's order.", "Spin–orbit coupling is left out, which can move the gradients at and beside Pt. In our tests it moved some heavy elements' by next to nothing, and Bi's in Bi₂Se₃ by over half.", "The gradients are those of the magnetic state, whose order, uneven filling of the orbitals or slight distortion can give a site a gradient or an asymmetry that the structure's symmetry forbids. Where it makes a site's atoms differ, the largest is given. An NQR line leaves out the hyperfine field of that order, which would split it.", "The remaining notes are on the crystal's structure and ground state.", "r²SCAN puts the magnetic metals Cr, Fe and Co too low in energy beside many of their compounds, so one that has been made can seem unstable, most of all where that element is among its competing phases.", "r²SCAN can give a metal moments that are too large, or that the real one lacks, and can choose the wrong order."], "caution": "Some of these results are doubtful; see the notes after them.", "values": {"sites": {"Co": {"Vzz_1e21_V_per_m2": 4.67, "asymmetry": 0.25, "isotope": "59Co", "quadrupole_coupling_size_MHz": 47.4, "highest_NQR_line_MHz": 10.1}, "Rh1": {"Vzz_1e21_V_per_m2": 1.25, "asymmetry": 0.23}, "Rh2": {"Vzz_1e21_V_per_m2": 0.43, "asymmetry": 0.61}, "Rh3": {"Vzz_1e21_V_per_m2": 1.05, "asymmetry": 0.19}, "Pt1": {"Vzz_1e21_V_per_m2": 1.86, "asymmetry": 0.98}, "Pt2": {"Vzz_1e21_V_per_m2": 1.56, "asymmetry": 0.05, "Vzz_axis": "at 27° to its shortest bond (to Rh)"}, "Pt3": {"Vzz_1e21_V_per_m2": 1.55, "asymmetry": 0.23, "Vzz_axis": "along b"}}}, "structure": {"cell": {"a": 11.429, "b": 3.841, "c": 8.592, "beta": 116.05}, "sites": [["Co", "4i", 0.0843, 0, 0.7507], ["Rh", "2a", 0, 0, 0], ["Rh", "4i", 0.1675, 0, 0.5029], ["Rh", "4i", 0.2565, 0, 0.255], ["Pt", "2d", 0, 0.5, 0.5], ["Pt", "4i", 0.3324, 0, -0.0015], ["Pt", "4i", 0.4194, 0, 0.7485]], "relaxed_in": "r²SCAN", "starting_structure": "a calculated one from the Alexandria database"}, "ground_state": {"method": "r²SCAN", "program": "dft", "energy_above_hull_meV_per_atom": 25, "magnetic_order": "ferromagnetic"}, "notes_on_the_results": {"notes": ["At Pt3, a coarser mesh of k-points changes the gradient by 9%.", "By Löwdin's projections in the DFT code, Pt1's d orbitals hold 8.91 electrons, and dxy + dx²−y² − (dxz + dyz)/2 − dz² is −0.09, with z along the axis of Vzz; Pt2's d orbitals hold 8.94 electrons, and dxy + dx²−y² − (dxz + dyz)/2 − dz² is 0.00, with z along the axis of Vzz; Pt3's d orbitals hold 8.92 electrons, and dxy + dx²−y² − (dxz + dyz)/2 − dz² is −0.03, with z along the axis of Vzz. These counts move charge from anions to cations, so they compare only between sites with like neighbours, and to about 0.03 electron. A positive imbalance makes Vzz more positive, but uneven p orbitals, which aren't counted, often outweigh it.", "The gradient at Pt1, Pt2 and Pt3 is what is left of large parts that cancel.", "At Co, Rh1, Rh2 and Rh3, a coarser mesh of k-points may change the gradient by up to a quarter, or by 0.04 × 10²¹ V/m² where it is small.", "We haven't compared a gradient at Pt1, Pt2 and Pt3 with measurement, so the known error doesn't cover it.", "Where the asymmetry is near 1, Vzz's sign and axis say little."]}, "run_times": {"this_property": ["r²SCAN single point with electric field gradients (12 atoms, 1,152 k-points, spin-polarised): 4.7 min on 16 vCPUs (Intel Xeon).", "r²SCAN single point with electric field gradients on a coarser k-mesh as a check (12 atoms, 525 k-points, spin-polarised): 79 s on 16 vCPUs (Intel Xeon).", "r²SCAN single point (12 atoms, 525 k-points, spin-polarised): 98 s on 16 vCPUs (AMD EPYC).", "Together these used 2.0 vCPU-hours."]}}